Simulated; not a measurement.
{"formula": "KVH2Cl8", "space_group": "P-1", "property": "orbital make-up of the electronic states", "method": {"name": "r²SCAN+rVV10, with Löwdin's projections of the states", "program": "our DFT code", "known_error": "In our tests on 61 crystals, our DFT code and VASP agreed within 0.05 eV on a centre and 1 point on a share nine times in ten, but another choice of orbitals often changes a share by 10 to 60% of itself, and typically moves a centre by 0.1 eV, or by 0.3 for an early metal's d and 0.7 for a metal's p."}, "notes": ["Our DFT code projects the states on free atoms' orbitals, made orthogonal by Löwdin's method, and our own script averages over energy, so counts and shares are approximate.", "A shell's centre is the mean energy of the middle 80% of its filled states, over all its element's atoms, and its marks are the means around their 10% and 90% points. Its count includes its share of the bonds, so a formally empty shell has one too.", "Energies are from the valence-band top, and states are counted down to −12 eV, or −17 for K 3p, V 3d and Cl 3p. A shell may have gaps between its marks, so its centre is a mean and needn't be a level. Weight in a distant band can pull a mark far out, and the centre too.", "The shares of the highest filled and the lowest empty state are means over any states that are degenerate with them. Those within 0.3 eV can differ, since a flatter band nearby can outweigh that state.", "The rest of the states lies in shells that aren't named, such as most elements' outer s, or in no orbital, as between the atoms. Most metals' empty p shells aren't projected on, so their neighbours' counts and shares take in part of that weight."], "caution": "The crystal's structure or ground state is in some doubt; see the notes after the results.", "structure": {"cell": {"a": 5.943, "b": 6.052, "c": 8.54, "alpha": 75.2, "beta": 80.02, "gamma": 77}, "sites": [["K", "1a", 0, 0, 0], ["V", "1b", 0, 0, 0.5], ["H", "2i", 0.4585, 0.7115, 0.2748], ["Cl", "2i", 0.142, 0.2184, 0.2603], ["Cl", "2i", 0.0841, 0.2418, 0.634], ["Cl", "2i", 0.3561, 0.7749, 0.5252], ["Cl", "2i", 0.5114, 0.6969, 0.1222]], "relaxed_in": "r²SCAN+rVV10", "starting_structure": "a calculated one from the Alexandria database"}, "values": {"filled_shells": {"K 3p": {"electrons_per_atom": 6.0, "centre_eV": -11.75, "lower_mark_eV": -11.8, "upper_mark_eV": -11.7}, "V 3d": {"electrons_per_atom": 3.4, "centre_eV": -3.12, "lower_mark_eV": null, "upper_mark_eV": -2.0}, "H 1s": {"electrons_per_atom": 0.4, "centre_eV": -5.24, "lower_mark_eV": -5.4, "upper_mark_eV": -4.9}, "Cl 3p": {"electrons_per_atom": 5.3, "centre_eV": -1.81, "lower_mark_eV": -4.0, "upper_mark_eV": -0.4}}, "shares_within_0.3_eV_of_the_valence_band_top_percent": {"Cl 3p": 99, "V 3d": 1}, "shares_within_0.3_eV_of_the_conduction_band_bottom_percent": {"V 3d": 72, "Cl 3p": 26, "the rest": 1}, "shares_of_the_highest_filled_state_percent": {"Cl 3p": 100}, "shares_of_the_lowest_empty_state_percent": {"V 3d": 77, "Cl 3p": 22, "the rest": 1}}, "ground_state": {"method": "r²SCAN+rVV10", "program": "our DFT code", "energy_above_hull_meV_per_atom": 36, "magnetic_order": "none"}, "notes_on_the_results": {"notes": ["Part of V 3d lies far down, among the s bands, which pull its lower mark down to −6.7 eV, so that isn't given as a value.", "The highest energy at which K 3p holds most of the states is −11.69 eV, and the next band begins 6.25 eV above that.", "The remaining notes are on the crystal's structure and ground state.", "At its size, the gap in r²SCAN+rVV10 is typically 20 to 40% too narrow, by our tests, and can be under half the real one."]}, "run_times": {"this_property": ["Our DFT code, r²SCAN+rVV10 single point with density of states (12 atoms, 75 k-points, 700-point k-mesh for the density of states): 52 s on 16 vCPUs (Intel Xeon)."]}}